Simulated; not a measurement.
{"formula": "ScMg2Zr2", "space_group": "I4/mmm", "property": "electric field gradients and quadrupole couplings", "method": {"name": "r²SCAN", "program": "dft", "known_error": "In our tests on 74 crystals, 83 quadrupole couplings of various elements lay typically 10% from the measured ones, and within 25% four times in five, though small ones can be far off."}, "notes": ["The gradients are for atoms at rest. Vzz is the tensor's principal value of largest size. A coupling is the size of eQVzz/h, for the isotope's tabulated quadrupole moment Q (Stone, IAEA, INDC(NDS)-0833, 2021)."], "caution": "Some of these results are doubtful; see the notes after them.", "structure": {"cell": {"a": 3.195, "c": 22.354}, "sites": [["Sc", "2a", 0, 0, 0], ["Mg", "4e", 0, 0, 0.2021], ["Zr", "4e", 0, 0, 0.3984]], "relaxed_in": "r²SCAN", "starting_structure": "a calculated one from the Alexandria database"}, "values": {"sites": {"Sc": {"Vzz_1e21_V_per_m2": 0.5, "asymmetry": 0.0, "Vzz_axis": "along c", "isotope": "45Sc", "quadrupole_coupling_size_MHz": 2.68, "highest_NQR_line_MHz": 0.573}, "Mg": {"Vzz_1e21_V_per_m2": -0.03}, "Zr": {"Vzz_1e21_V_per_m2": 1.56, "asymmetry": 0.0, "isotope": "91Zr", "quadrupole_coupling_size_MHz": 6.66, "highest_NQR_line_MHz": 2.0}}}, "ground_state": {"method": "r²SCAN", "program": "dft", "energy_above_hull_meV_per_atom": 59, "magnetic_order": "none"}, "notes_on_the_results": {"notes": ["At Mg and Zr, a coarser mesh of k-points may change the gradient by up to a quarter, or by 0.04 × 10²¹ V/m² where it is small.", "At Mg the asymmetry comes out as 0.00, and 25Mg's coupling and highest NQR line as 0.151 and 0.045 MHz. Only Vzz is given as a value, and it shows only that the gradient is near zero, since in a metal so small a one may be mostly the k-mesh's noise."]}, "run_times": {"this_property": ["r²SCAN single point with electric field gradients (5 atoms, 3,888 k-points): 8 s on 16 vCPUs (AMD EPYC).", "r²SCAN single point with electric field gradients (5 atoms, 1,600 k-points): 17 s on 4 vCPUs (AMD EPYC).", "Together these used 3.3 vCPU-minutes."]}}